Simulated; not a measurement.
{"formula": "Ru2TiAl", "space_group": "P4/mmm", "property": "relaxed structure and formation energy", "method": {"name": "r²SCAN", "program": "dft", "known_error": "On alloys and other crystals with few anions or none in our tests, it missed measured formation enthalpies by 0.05 eV per atom and volumes by 1.5% on average. Its competing phases and elements may have used any of our builds. Put on one zero, their energies agreed within 0.13 meV per atom in nine of ten, but about one magnetic run in fifty ended in another state."}, "notes": ["A learned potential took the relaxation's first steps, and DFT finished it. No distortion of lower symmetry was looked for, except any that an order of spins or orbitals brings, so the crystal may be unstable against one.", "The hull is built from a list of measured and predicted phases of these elements, in the same method. Most of those were relaxed by a learned potential and then loosely by DFT, which in a few left the potential's cell as it was.", "In our tests the cohesive energies of 22 transition metals missed by 0.4 eV per atom on average, and a compound carries its elements' errors in proportion.", "The states at the Fermi level are averaged over about 0.1 eV.", "The formation energy is relative to hcp Ru, ω-Ti (lower in r²SCAN than its usual form) and fcc Al."], "values": {"formation_energy_eV_per_atom": -0.82, "energy_above_hull_meV_per_atom": 9, "cohesive_energy_eV_per_atom": 6.04, "band_gap_eV": 0.0, "states_at_fermi_level_per_eV_per_atom": 0.62, "unenhanced_sommerfeld_coefficient_mJ_per_K2_per_mol_of_atoms": 1.47, "density_g_per_cm3": 8.3, "volume_Å3_per_atom": 13.85, "magnetic_order": "none", "dimensions_of_bonding": 3, "is_polar": false, "nearest_neighbours_Å": {"Ru–Al": 2.61, "Ru–Ti": 2.63}, "neighbours": {"Ru": "4 Al at 2.61 Å, 4 Ti at 2.63 Å and 6 Ru (1 at 2.97 and 5 at 3.04 Å)", "Ti": "8 Ru at 2.63 Å, 2 Al at 3.01 Å and 4 Ti at 3.04 Å", "Al": "8 Ru at 2.61 Å, 2 Ti at 3.01 Å and 4 Al at 3.04 Å"}, "lowest_mixture_of_other_formulas": [{"formula": "TiRu4Al3", "space_group": "I4/mmm", "share_of_atoms": 0.5, "formation_energy_eV_per_atom": -0.787, "structure_is_from": "Alexandria"}, {"formula": "Ti3Ru4Al", "space_group": "I4/mmm", "share_of_atoms": 0.5, "formation_energy_eV_per_atom": -0.865, "structure_is_by_analogy": true}], "energy_above_that_mixture_meV_per_atom": 6}, "structure": {"cell": {"a": 3.035, "c": 6.015}, "sites": [["Ru", "2g", 0, 0, 0.2529], ["Ti", "1c", 0.5, 0.5, 0], ["Al", "1d", 0.5, 0.5, 0.5]], "relaxed_in": "r²SCAN", "before_relaxation": {"source": "a calculated one from the Open Quantum Materials Database", "space_group": "P4/mmm", "cell": {"a": 3.052, "c": 6.053}, "sites": [["Ru", "2g", 0, 0, 0.2519], ["Ti", "1c", 0.5, 0.5, 0], ["Al", "1d", 0.5, 0.5, 0.5]]}}, "notes_on_the_results": {"notes": ["The crystal lies 9 meV per atom above another structure of this formula, one from the Materials Project in space group Fm-3m. That structure has a formation energy of −0.829 eV per atom and 13.9 Å³ per atom, and is listed with 4 atoms in its primitive cell. On its own mesh of k-points, that structure's gap is zero in r²SCAN.", "No lower state came from starting with parallel spins."]}, "run_times": {"relaxation_and_ground_state": ["The learned potential PET-MAD, first guess at the structure, which DFT may not use (4 atoms): 12 s on 4 vCPUs (Intel Xeon).", "r²SCAN single point, 4 runs (4 atoms): from 6 s (512 k-points, light settings) to 10 s (512 k-points, spin-polarised, light settings) on 4 vCPUs, summing to 32 s.", "r²SCAN relaxation (4 atoms, 648 k-points, 6 steps): 11 s on 4 vCPUs (Intel Xeon).", "r²SCAN relaxation (4 atoms, 3,872 k-points, 6 steps): 10 s on 16 vCPUs (AMD EPYC).", "r²SCAN single point with band energies (4 atoms, 810 k-points, bands at 337 k-points): 8 s on 4 vCPUs (AMD EPYC).", "Together these used 6.9 vCPU-minutes."]}}